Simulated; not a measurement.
{"formula": "BaSc2Si3O10", "space_group": "P2_1/m", "property": "point defect", "of": {"defect": "F on O's site", "site": ["O", "4f", 0.1482, 0.6116, 0.4865]}, "method": {"name": "r²SCAN supercell at one k-point, searched from several starting structures in PBEsol, corrected for its size, and set against HSE06's band edges", "program": "VASP 6.6.1, with our DFT code for the band edges and the permittivity, and pydefect 0.10.1 for the correction"}, "notes": ["A charge more negative than −1 would be unusual for this defect, and isn't counted. Its last electrons may be trapped on the host's atoms beside it. Whether a charge more negative than −1 is stable isn't known, since that turns on an energy that this method can't give.", "The remaining notes are on the crystal's structure and ground state.", "The gap in r²SCAN is typically 20 to 30% too narrow, by our tests."], "caution": "Some of these results are doubtful; see the notes after them.", "structure": {"cell": {"a": 5.281, "b": 11.948, "c": 6.602, "beta": 107.19}, "sites": [["Ba", "2e", 0.2396, 0.25, 0.4758], ["Sc", "4f", 0.1518, 0.6018, 0.1777], ["Si", "2e", 0.427, 0.25, 0.0121], ["Si", "4f", 0.3028, 0.5537, 0.7104], ["O", "2e", 0.1238, 0.25, 0.8614], ["O", "2e", 0.6539, 0.25, 0.8928], ["O", "4f", 0.102, 0.5424, 0.8577], ["O", "4f", 0.1482, 0.6116, 0.4865], ["O", "4f", 0.4566, 0.0608, 0.6989], ["O", "4f", 0.4587, 0.1424, 0.1686]], "relaxed_in": "r²SCAN", "starting_structure": "a measured one from the Crystallography Open Database"}, "values": {"host_band_gap_eV": 6.84, "stable_charges": [1, -1], "further_charges_may_be_stable": true, "transition_levels": [{"charges": "+1/-1", "above_valence_band_eV": 5.07, "below_conduction_band_eV": 1.77}], "formation_energy_with_fermi_level_at_valence_band_top_eV": {"+1": -3.24, "0": 2.5, "-1": 6.89}, "formation_energy_with_fermi_level_in_mid_gap_eV": 0.18, "growth_for_these_energies": {"favours_the_defect": "most", "chemical_potentials_from_elements_at_0_K_eV": {"F": -4.86, "O": -4.53}, "in_equilibrium_with": ["elemental Si", "solid BaSc₄Si₅O₁₇ (structure by analogy)", "solid BaF₂ from the Materials Project", "solid SiO₂ from the Materials Project"]}}, "ground_state": {"method": "r²SCAN", "program": "our DFT code", "energy_above_hull_meV_per_atom": 0, "magnetic_order": "none"}, "notes_on_the_results": {"notes": ["Charges from +1 to −3 were calculated, in a supercell of 96 atoms whose images lie 9.6 Å apart. There, at one mean-value k-point, away from Γ, VASP relaxed 22 defect structures with PBEsol, and then, with r²SCAN, the best at each charge that the defect held. A relaxation stops, often at its first step in the second functional, once it is predicted to gain under 4 meV more in the first or 8 meV in the second, and that gain is counted. One that runs out of steps may have up to 50 meV left. The size correction (after Kumagai and Oba) uses a static permittivity of 9.6 to 10.5 by axis. Of three sites it is on the one that is lowest at a charge of +1, by 0.28 and 0.38 eV in PBEsol. Its other charges were started only there, and on another site its levels may differ. Of the six sites that O has, only three were calculated.", "Aligned by the mean electrostatic potential, HSE06's valence-band top lies 0.78 eV below r²SCAN's, and its conduction-band bottom 0.59 eV above r²SCAN's, whose gap is 5.46 eV with the supercell's settings. Unless it is said below, a deep level stays put while those edges move, so its depth changes by that edge's shift.", "The level (+1/−1) takes more than one electron at once (negative U), and there the charge 0 lies 0.67 eV higher.", "At a charge of +1, it has 1 Si at 1.68 Å and 1 Sc at 2.30 Å, where O had 1 Si at 1.62 Å and 1 Sc at 2.05 Å. At a charge of −1, it has 2 Sc at 2.12 to 2.25 Å, 3 O at 2.42 to 2.45 Å, 2 Ba at 2.54 to 3.00 Å and 1 Si at 2.92 Å, where O had 1 Si at 1.62 Å, 1 Sc at 2.05 Å and 1 Ba at 2.70 Å, and lies 1.9 Å off the site. At a charge of −2, with one unpaired electron and 82% of the atoms' spin on two Sc, it has 2 Sc at 2.12 to 2.24 Å, 3 O at 2.42 to 2.47 Å and 1 Ba at 2.57 Å, where O had 1 Si at 1.62 Å and 1 Sc at 2.05 Å (of which 1 Si is now 2.93 Å away), and lies 1.9 Å off the site.", "The following capture's numbers are only for information, and aren't settled, since the energy of one of its two charges isn't. At a charge of −2 the defect can capture a hole from the valence-band top, which frees 6.25 eV. The atoms then move, by 2.8 amu^½ Å in mass-weighted distance, and give 1.12 eV to phonons, so the emission peaks at 5.13 eV. Of that relaxation, 0.22 eV is the correction for the cell's size, mostly for the ions' polarisation beyond it. The motion and its forces are only those within the cell. By the forces that set off that motion, the phonons' mean energy is 65 meV, and so the Huang–Rhys factor is 17. That makes the band 0.64 eV wide at half its height in the cold, and 0.69 eV at 300 K. The two states' parabolas cross 5.9 eV up, which is the classical barrier to capture without light. Any error in HSE06's gap passes into these energies.", "These numbers aren't settled, and are only for information. With the Fermi level at the valence-band top, the formation energy came out at 13.15 eV at a charge of −2 and 21.48 eV at −3. Counted from the valence-band top, the runs put the level (−1/−2) at 6.25 eV.", "F₂ and O₂ are taken as no richer than at 1000 K and 1 bar, and all else is at 0 K. With the Fermi level less than 3.24 eV above the valence-band top its energy is below zero, so it would form until it had pushed the Fermi level back.", "Only the nearest neighbours are listed, so longer bonds may be left out. HSE06 often makes so wide a gap too narrow, by a few tenths of an eV or, in the widest, by over 2 eV, so levels may lie further from one edge or both than is given, and one just inside the true gap may be missed. The edges' error also passes into the formation energies of charged states, and of those with a shallow or localised carrier."], "on_the_method": {"known_error": "Twenty donors' levels were 0.15 eV from measured ones on average, but the seven deeper than 0.1 eV were 0.4 off and the worst 1.4; formation energies were 0.5 eV off for Schottky and Frenkel pairs, nearly all in halides, and a like calculation of neutral oxygen vacancies was 0.8 eV off."}}, "run_times": {"this_property": ["Our DFT code, r²SCAN single point (32 atoms, 24 k-points): 22 s on 4 vCPUs (AMD EPYC).", "Our DFT code, HSE06 single point with band energies (32 atoms, 12 k-points, bands at 3 k-points): 1.8 min on 16 vCPUs (AMD EPYC).", "Our DFT code, r²SCAN single point with band energies (32 atoms, 48 k-points, bands at 4 k-points): 25 s on 16 vCPUs (AMD EPYC).", "Our DFT code, r²SCAN DFPT Γ-point phonons, permittivity and Born charges with their ground state (32 atoms, 24 k-points, further k-points of its own for the field's response): 81 s on 16 vCPUs (AMD EPYC).", "pydefect, finite-size charge corrections, 25 runs: 2 to 4 s each on 4 vCPUs, summing to 73 s.", "Its runs, timed or not, include those on the perfect crystal, and any on an element, but not those behind its hull of competing phases."]}}